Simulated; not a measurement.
{"property": "adsorption energy", "adsorbate": "CoCp2", "adsorbate_name": "bis(cyclopentadienyl)cobalt", "adsorbate_formula": "C10H10Co", "surface": "a free monolayer of WS₂", "series": ["Adsorption of the compounds MCp2 on a free monolayer of WS₂, changing the central atom M", "Adsorption of CoCp2 on layered materials, changing the material"], "definition": "The energy of the slab with one adsorbate, less those of the relaxed clean slab and the free adsorbate, so that a negative one means binding. It has no zero-point, thermal or spin–orbit term.", "method": "Plane-wave PAW DFT, with a dipole correction and Gaussian smearing of 0.01 eV, extrapolated to none. r²SCAN+rVV10 relaxed the slabs at a cutoff of 570 eV with a shifted 2×2 mesh. rev-vdW-DF2, RPBE-D3 and HSE06-D3 are self-consistent single points on those structures, at 510 eV. D3 is the dftd3 library's, with zero damping for RPBE and Becke–Johnson damping for HSE06. The free adsorbate is in a box, at Γ, relaxed from a conformer that the learned potential OrbMol chose. The DFT code's cutoffs are the middle of a smooth edge, and its single points have its search for lower electronic states. Its runs with the adsorbate are spin-polarised, with the total moment held. This state may have a partly filled band, so it and the clean slab also had single points with a shifted 4×4 mesh. Those move its energy in r²SCAN+rVV10 only by 0.00 eV, and the first mesh's values are kept.", "slab": "The sheet has the bulk crystal's lattice, and one atom is held so that it can't drift. Its cell has 32 S and 16 W, and one adsorbate on one side, which is 0.72 per nm².", "search": "The learned potential PET-MAD with D3 and another learned potential proposed poses from 240 starts and 48 further moves. DFT took a few steps in 15 trials, and went on to relax 5. The search was for the whole molecule, and didn't look for its reactions, whose products may lie much lower. A further search with PET-MAD, from 80 more starts, let the molecule's ligands slip on its metal, and DFT's trials include its best whole poses. Starts were put in contact, so a barrier may lie between the gas and a structure here.", "known_errors": "Against 9 measured energies of hydrocarbons, N₂ and CO on graphite or graphene, r²SCAN+rVV10 passed our check. It missed them by 0.01 eV on average (3% of their mean), and changes between like cases by 0.02 eV (7%). The other methods' errors in the energies were 6% in rev-vdW-DF2 and 6% in RPBE-D3. None of those adsorbates had Co, so this case counts as unchecked. In 76 adsorptions of molecules on silicon and, less often, its oxide and nitride, mostly weak ones, the mean differences from our values corrected to CCSD(T) were 8% (0.05 eV) for r²SCAN+rVV10, 10% for rev-vdW-DF2, 12% for ωB97M-V, 15% for RPBE-D3 and 17% for HSE06-D3. In 70 random cases, two searches that were at least as thorough as this one differed by over 0.05 eV in five (by up to 1.2 eV, or about 50%), and in a sixth only one of them found a minimum with the molecule whole. So a lower structure is missed in a few per cent or more. In 25 cases, 1.3 to 2 times the area moved the energy by 0.02 eV on average (1%), and 0.19 at most. In 27 cases on nine crystalline faces, a slab half as thick again moved it by 0.01 eV on average (1%) and 0.08 at most, but on rutile TiO₂(110) the thickness moved it by up to 0.3 eV (12%).", "doubts": ["Some of these results are doubtful; see the notes after them."], "adsorption_energy_eV": {"r²SCAN+rVV10": -0.57, "rev-vdW-DF2": -0.59, "RPBE-D3": -0.58, "HSE06-D3": -0.67}, "agreement": "The 4 functionals agree on the sign. They span 0.10 eV, or 18% of r²SCAN+rVV10's value.", "log10_of_the_desorption_rate_per_s": {"about": "Only an estimate, which takes the binding energy for the barrier. Its prefactor of 1e16 per second is assumed, and could be off by two or three powers of ten. Each 0.1 eV of error in the energy is about another, and r²SCAN+rVV10 mostly binds too strongly, so the true rate is probably higher, and may lie outside the range. A reaction may come first.", "150 °C": {"r²SCAN+rVV10": 9, "range_over_the_functionals": [8, 9]}, "300 °C": {"r²SCAN+rVV10": 11, "range_over_the_functionals": [10, 11]}}, "in_r²SCAN+rVV10": {"geometry": {"about": "A bond here is a distance within 0.4 Å of the sum of two covalent radii, or 0.3 Å with H.", "binding": "No atom of it is within bonding distance of the surface, and it has no ordinary hydrogen bond.", "pair_that_comes_nearest_to_a_bond_ang": {"adsorbate C to surface S": 3.32}, "height_of_its_lowest_C_over_the_outermost_S_ang": 3.05, "its_most_changed_bonds_free_and_adsorbed_ang": {"Co–C": [[2.092, 2.059], [2.091, 2.059], [2.123, 2.096], [2.123, 2.101]], "C–C": [[1.436, 1.425], [1.405, 1.416], [1.424, 1.434], [1.405, 1.415]]}, "largest_move_in_the_slab_but_for_H_ang": {"S": 0.01}, "shortest_distance_to_its_periodic_images_ang": 8.33}, "parts_of_the_energy_eV": {"straining_the_slab": 0.0, "straining_the_adsorbate": 0.01, "joining_the_two_in_those_shapes": -0.58}, "rVV10's_term_within_the_whole_eV": -0.37, "bader_charges_e": {"net_on_the_adsorbate's_atoms": 0.16}, "dipole_of_the_free_adsorbate_debye": 0.04, "shift_of_the_vacuum_level_on_adsorption_eV": -0.68, "moments_muB": {"free_adsorbate": 1.0, "clean_slab": 0.0, "slab_with_the_adsorbate": 1.0, "of_which_on_the_adsorbate_by_hirshfeld": 0.81}, "structure": {"about": "In Å, from the slab's nearest atom, with z along the outward normal.", "cell_ang": [[12.682, 0.0, 0.0], [-6.341, 10.983, 0.0], [0.0, 0.0, 24.0]], "adsorbate": ["Co 0.23 0.28 4.81", "C 0.16 1.56 6.47", "C 1.40 0.84 6.39", "C 1.13 -0.55 6.53", "C -0.28 -0.70 6.55", "C -0.88 0.61 6.53", "H 0.05 2.63 6.40", "H 2.38 1.28 6.30", "H 1.85 -1.35 6.51", "H -0.82 -1.63 6.58", "H -1.93 0.82 6.55", "C 1.24 0.73 3.09", "C 1.00 -0.68 3.09", "C -0.40 -0.86 3.21", "C -1.03 0.43 3.17", "C -0.02 1.41 3.06", "H 2.21 1.20 3.04", "H 1.75 -1.45 3.11", "H -0.91 -1.81 3.30", "H -2.09 0.62 3.22", "H -0.16 2.48 3.03"], "nearest_atoms_of_the_slab": ["S 0.00 0.00 0.00", "S -1.59 2.74 0.01", "S 1.58 -2.74 0.01", "S 3.17 0.00 0.01", "S -3.17 0.00 0.01", "S 1.58 2.74 0.01", "S -1.58 -2.74 0.01", "S 4.75 2.74 0.01", "S 0.00 5.49 0.01", "S 4.75 -2.75 0.01"]}}, "orbital_levels_from_the_vacuum_eV": {"about": "A thin slab's edges differ from a thick crystal's, and may be those of either face. An empty level within 1.2 eV of the vacuum is left out.", "r²SCAN+rVV10": {"clean_slab_over_the_whole_zone": {"highest_filled": -5.95, "lowest_empty": -3.98}, "free_adsorbate": {"highest_filled": -3.04, "lowest_empty": -2.17}, "clean_slab_on_the_mesh": {"highest_filled": -6.01, "lowest_empty": -3.9}, "with_the_adsorbate_on_the_mesh": {"highest_filled": -3.26, "lowest_empty": -3.22, "shares_of_those_on_the_adsorbate": [0.89, 0.01]}}, "HSE06": {"clean_slab_over_the_whole_zone": {"highest_filled": -6.12, "lowest_empty": -3.79}, "free_adsorbate": {"highest_filled": -3.93, "lowest_empty": -1.5}, "clean_slab_on_the_mesh": {"highest_filled": -6.19, "lowest_empty": -3.69}, "with_the_adsorbate_on_the_mesh": {"highest_filled": -4.06, "lowest_empty": -3.45, "shares_of_those_on_the_adsorbate": [0.96, 0.0]}}}, "notes_on_the_results": {"doubts": ["With the adsorbate the slab has little or no gap in r²SCAN+rVV10, so the energy may depend more than usual on the cell, the mesh and the functional."]}, "runs_below": "They are those on the slab with its adsorbate, and any that ran out of memory. The references' had like inputs, and are left out with their warnings. The first steps were stopped after six on purpose, which the DFT code can call a failure.", "run_times": ["relaxations with a learned potential, and not DFT (69 atoms): 31 s on one shared H100.", "search for poses with the learned potential PET-MAD-S 1.6.0 and D3, 2 runs (69 atoms): 467 to 489 s each on 16 vCPUs (Intel Xeon).", "r²SCAN+rVV10 first steps from several poses in the DFT code, 4 runs (69 atoms): 2,198 to 3,528 s each on 8 vCPUs (Intel Xeon).", "r²SCAN+rVV10 relaxation, 7 runs (69 atoms): 604 to 1,578 s each on 8 vCPUs (AMD EPYC, Intel Xeon).", "r²SCAN+rVV10 single point, 2 runs (69 atoms): 1,122 to 1,238 s each on 8 vCPUs (Intel Xeon).", "rev-vdW-DF2 and RPBE single points (69 atoms): 472 s on 8 vCPUs (AMD EPYC).", "HSE06 single point (69 atoms): 1,970 s on 16 vCPUs (Intel Xeon).", "r²SCAN+rVV10 single point (69 atoms): 309 s on 16 vCPUs (AMD EPYC)."]}